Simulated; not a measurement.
{"material": "amorphous Ba₀.₈Al₀.₂O₁.₁ on 4H-SiC", "family": "amorphous insulators on GaN and silicon carbide", "design": {"channel": "4H-SiC", "host": "Ba", "guest": "Al", "share": 0.2, "nitrogen": 0}, "what": "one periodic stack of amorphous Ba₀.₈Al₀.₂O₁.₁ and 4H-SiC(0001), with two interfaces", "formula": "Al8Ba32C120H24O56Si120", "method": "Quenched from the melt with the learned potential PET-MAD, and partly relaxed in r²SCAN with the channel's inner planes held. The barriers use this stack's line-up, HSE06 edges for the channel, and dielectric-dependent PBE0 edges for the vibrating glass. The channel is two mirrored halves, whose backs are capped with hydrogen and face each other across a gap.", "check_against_measurements": {"summary": "Barriers for holes were compared with 18 photoemission values from three groups, mostly of simple oxides on GaN. A change of insulator within one group's values was 0.63 eV off, against 1.03 eV for predicting no change, but among the metal oxides alone it was hardly better than predicting no change. Barriers for electrons failed the same check (1.6 eV off, no better than no change), and oxynitrides, the interface's own dipole and the other properties are unchecked.", "properties": {"barrier for holes": {"bar": "missed, with an error in a change of 0.63 eV, where 0.5 was allowed and predicting no change gives 1.03", "least_change_taken_as_resolved": "0.65 eV"}}, "failed": {"barrier for electrons": "an error in a change of 1.63 eV, against a bar of 0.50 and 1.60 for predicting no change"}}, "known_limit": "Against 12 measured cases on GaN and SiC, ten of this method's conduction edges were within about 0.8 eV, as often high as low. MgO's was about 3 eV too low, and that of an oxide of Al and Ti 1.5 eV too high. So a change in the barrier for electrons between insulators was no better than predicting none.", "caveats": ["By our own rule, a cell is partly crystallised if its cations' strongest Bragg peak is over half a perfect crystal's. Glassy ones have 0.15 to 0.4 of it, and some lie between.", "The hybrid's gaps of these glasses can miss those of real films by about 2 eV either way. Silica's is 9.9 eV against a measured 8.9 (Afanas'ev and Stesmans, 2000), and MgO's barriers on GaN are 2.3 eV for holes and 0.1 for electrons, against a measured 1.2 and 2.8 (Supardan and colleagues, 2019)."], "quench_ps": 13.8, "partly_crystallised": false, "strongest_bragg_peak_of_the_cations": 0.275, "barriers_ev": {"electrons": 0.015, "holes": 1.323}, "r2scan_gap_at_one_k_point_ev": 1.472, "largest_force_left_ev_angstrom": 0.054, "structure_from_learned_potential": {"lattice_angstrom": [[9.228, 5.328, 0.0], [-9.228, 5.328, 0.0], [0.0, 0.0, 50.488]], "sites_fractional": [["Si", 0.9993, 0.4989, 0.5345], ["Si", 0.1657, 0.8372, 0.5439], ["Si", 0.997, 0.0006, 0.5456], ["Si", 0.1686, 0.3367, 0.5457], ["Si", 0.332, 0.6661, 0.5432], ["Si", 0.3349, 0.1713, 0.5415], ["Si", 0.5017, 0.5043, 0.5429], ["Si", 0.6622, 0.8359, 0.5435], ["Si", 0.4971, 0.0018, 0.5423], ["Si", 0.6654, 0.333, 0.5419], ["Si", 0.8363, 0.6688, 0.5438], ["Si", 0.8283, 0.1686, 0.5445], ["C", 0.1663, 0.6684, 0.5306], ["C", 0.3315, 0.0018, 0.5302], ["C", 0.1644, 0.1684, 0.5317], ["C", 0.3331, 0.5012, 0.5311], ["C", 0.4961, 0.8335, 0.53], ["C", 0.5021, 0.3384, 0.5294], ["C", 0.6686, 0.6706, 0.5313], ["C", 0.8312, 0.0022, 0.5318], ["C", 0.6643, 0.1673, 0.5301], ["C", 0.8323, 0.5002, 0.5299], ["C", 0.9996, 0.8359, 0.531], ["C", 1.0, 0.3317, 0.5308], ["Si", 0.1676, 0.668, 0.4923], ["Si", 0.3327, 0.0004, 0.4929], ["Si", 0.1658, 0.1668, 0.4938], ["Si", 0.3335, 0.4998, 0.4934], ["Si", 0.4997, 0.8333, 0.4929], ["Si", 0.5, 0.3341, 0.4926], ["Si", 0.6672, 0.668, 0.4934], ["Si", 0.8329, 0.0, 0.4939], ["Si", 0.6659, 0.1661, 0.4929], ["Si", 0.8323, 0.5001, 0.492], ["Si", 0.9999, 0.8348, 0.4936], ["Si", 0.0001, 0.3316, 0.4926], ["C", 0.1667, 0.5, 0.4806], ["C", 0.3333, 0.8333, 0.4806], ["C", 0.1667, 1.0, 0.4806], ["C", 0.3333, 0.3333, 0.4806], ["C", 0.5, 0.6667, 0.4806], ["C", 0.5, 0.1667, 0.4806], ["C", 0.6667, 0.5, 0.4806], ["C", 0.8333, 0.8333, 0.4806], ["C", 0.6667, 1.0, 0.4806], ["C", 0.8333, 0.3333, 0.4806], ["C", 0.0, 0.6667, 0.4806], ["C", 0.0, 0.1667, 0.4806], ["Si", 0.1667, 0.5, 0.443], ["Si", 0.3333, 0.8333, 0.443], ["Si", 0.1667, 1.0, 0.443], ["Si", 0.3333, 0.3333, 0.443], ["Si", 0.5, 0.6667, 0.443], ["Si", 0.5, 0.1667, 0.443], ["Si", 0.6667, 0.5, 0.443], ["Si", 0.8333, 0.8333, 0.443], ["Si", 0.6667, 1.0, 0.443], ["Si", 0.8333, 0.3333, 0.443], ["Si", 0.0, 0.6667, 0.443], ["Si", 0.0, 0.1667, 0.443], ["C", 0.1667, 0.6667, 0.4306], ["C", 0.3333, 0.0, 0.4306], ["C", 0.1667, 0.1667, 0.4306], ["C", 0.3333, 0.5, 0.4306], ["C", 0.5, 0.8333, 0.4306], ["C", 0.5, 0.3333, 0.4306], ["C", 0.6667, 0.6667, 0.4306], ["C", 0.8333, 0.0, 0.4306], ["C", 0.6667, 0.1667, 0.4306], ["C", 0.8333, 0.5, 0.4306], ["C", 0.0, 0.8333, 0.4306], ["C", 0.0, 0.3333, 0.4306], ["Si", 0.1667, 0.6667, 0.3932], ["Si", 0.3333, 0.0, 0.3932], ["Si", 0.1667, 0.1667, 0.3932], ["Si", 0.3333, 0.5, 0.3932], ["Si", 0.5, 0.8333, 0.3932], ["Si", 0.5, 0.3333, 0.3932], ["Si", 0.6667, 0.6667, 0.3932], ["Si", 0.8333, 0.0, 0.3932], ["Si", 0.6667, 0.1667, 0.3932], ["Si", 0.8333, 0.5, 0.3932], ["Si", 0.0, 0.8333, 0.3932], ["Si", 0.0, 0.3333, 0.3932], ["C", 1.0, 0.5, 0.3808], ["C", 0.1667, 0.8333, 0.3808], ["C", 0.0, 0.0, 0.3808], ["C", 0.1667, 0.3333, 0.3808], ["C", 0.3333, 0.6667, 0.3808], ["C", 0.3333, 0.1667, 0.3808], ["C", 0.5, 0.5, 0.3808], ["C", 0.6667, 0.8333, 0.3808], ["C", 0.5, 1.0, 0.3808], ["C", 0.6667, 0.3333, 0.3808], ["C", 0.8333, 0.6667, 0.3808], ["C", 0.8333, 0.1667, 0.3808], ["Si", 1.0, 0.5, 0.3433], ["Si", 0.1667, 0.8333, 0.3433], ["Si", 0.0, 0.0, 0.3433], ["Si", 0.1667, 0.3333, 0.3433], ["Si", 0.3333, 0.6667, 0.3433], ["Si", 0.3333, 0.1667, 0.3433], ["Si", 0.5, 0.5, 0.3433], ["Si", 0.6667, 0.8333, 0.3433], ["Si", 0.5, 1.0, 0.3433], ["Si", 0.6667, 0.3333, 0.3433], ["Si", 0.8333, 0.6667, 0.3433], ["Si", 0.8333, 0.1667, 0.3433], ["C", 0.1667, 0.6667, 0.3308], ["C", 0.3333, 0.0, 0.3308], ["C", 0.1667, 0.1667, 0.3308], ["C", 0.3333, 0.5, 0.3308], ["C", 0.5, 0.8333, 0.3308], ["C", 0.5, 0.3333, 0.3308], ["C", 0.6667, 0.6667, 0.3308], ["C", 0.8333, 0.0, 0.3308], ["C", 0.6667, 0.1667, 0.3308], ["C", 0.8333, 0.5, 0.3308], ["C", 0.0, 0.8333, 0.3308], ["C", 0.0, 0.3333, 0.3308], ["H", 0.1667, 0.6667, 0.3096], ["H", 0.3333, 0.0, 0.3096], ["H", 0.1667, 0.1667, 0.3096], ["H", 0.3333, 0.5, 0.3096], ["H", 0.5, 0.8333, 0.3096], ["H", 0.5, 0.3333, 0.3096], ["H", 0.6667, 0.6667, 0.3096], ["H", 0.8333, 0.0, 0.3096], ["H", 0.6667, 0.1667, 0.3096], ["H", 0.8333, 0.5, 0.3096], ["H", 0.0, 0.8333, 0.3096], ["H", 0.0, 0.3333, 0.3096], ["Si", 0.0009, 0.501, 0.0], ["Si", 0.1703, 0.8398, 0.0004], ["Si", 0.0017, 0.0033, 0.0107], ["Si", 0.1602, 0.3286, 0.9983], ["Si", 0.3339, 0.6694, 0.9963], ["Si", 0.3347, 0.1683, 0.9993], ["Si", 0.4994, 0.5014, 0.9976], ["Si", 0.6713, 0.8333, 0.9977], ["Si", 0.5012, 0.004, 0.0006], ["Si", 0.6678, 0.3372, 0.9993], ["Si", 0.836, 0.6688, 0.9985], ["Si", 0.8329, 0.1721, 0.9986], ["C", 0.1684, 0.6703, 0.0111], ["C", 0.3345, 0.0035, 0.0133], ["C", 0.1705, 0.1697, 0.0132], ["C", 0.3304, 0.4999, 0.0103], ["C", 0.5029, 0.8344, 0.0107], ["C", 0.4998, 0.3351, 0.0113], ["C", 0.6682, 0.6674, 0.0113], ["C", 0.8336, 0.0042, 0.0118], ["C", 0.6681, 0.1698, 0.0124], ["C", 0.8348, 0.5033, 0.0123], ["C", 0.0009, 0.8344, 0.013], ["C", 0.9989, 0.3335, 0.0124], ["Si", 0.1678, 0.6671, 0.0492], ["Si", 0.3341, 0.0008, 0.0501], ["Si", 0.1691, 0.1688, 0.0509], ["Si", 0.3328, 0.5007, 0.0485], ["Si", 0.4999, 0.8322, 0.0489], ["Si", 0.5004, 0.3338, 0.0492], ["Si", 0.6659, 0.6659, 0.049], ["Si", 0.8316, 0.0008, 0.0505], ["Si", 0.6672, 0.1679, 0.0497], ["Si", 0.833, 0.5002, 0.0496], ["Si", 1.0, 0.8318, 0.0509], ["Si", 0.9998, 0.3338, 0.0496], ["C", 0.1667, 0.5, 0.0622], ["C", 0.3333, 0.8333, 0.0622], ["C", 0.1667, 1.0, 0.0622], ["C", 0.3333, 0.3333, 0.0622], ["C", 0.5, 0.6667, 0.0622], ["C", 0.5, 0.1667, 0.0622], ["C", 0.6667, 0.5, 0.0622], ["C", 0.8333, 0.8333, 0.0622], ["C", 0.6667, 1.0, 0.0622], ["C", 0.8333, 0.3333, 0.0622], ["C", 0.0, 0.6667, 0.0622], ["C", 0.0, 0.1667, 0.0622], ["Si", 0.1667, 0.5, 0.0997], ["Si", 0.3333, 0.8333, 0.0997], ["Si", 0.1667, 1.0, 0.0997], ["Si", 0.3333, 0.3333, 0.0997], ["Si", 0.5, 0.6667, 0.0997], ["Si", 0.5, 0.1667, 0.0997], ["Si", 0.6667, 0.5, 0.0997], ["Si", 0.8333, 0.8333, 0.0997], ["Si", 0.6667, 1.0, 0.0997], ["Si", 0.8333, 0.3333, 0.0997], ["Si", 0.0, 0.6667, 0.0997], ["Si", 0.0, 0.1667, 0.0997], ["C", 0.1667, 0.6667, 0.1122], ["C", 0.3333, 0.0, 0.1122], ["C", 0.1667, 0.1667, 0.1122], ["C", 0.3333, 0.5, 0.1122], ["C", 0.5, 0.8333, 0.1122], ["C", 0.5, 0.3333, 0.1122], ["C", 0.6667, 0.6667, 0.1122], ["C", 0.8333, 0.0, 0.1122], ["C", 0.6667, 0.1667, 0.1122], ["C", 0.8333, 0.5, 0.1122], ["C", 0.0, 0.8333, 0.1122], ["C", 0.0, 0.3333, 0.1122], ["Si", 0.1667, 0.6667, 0.1496], ["Si", 0.3333, 0.0, 0.1496], ["Si", 0.1667, 0.1667, 0.1496], ["Si", 0.3333, 0.5, 0.1496], ["Si", 0.5, 0.8333, 0.1496], ["Si", 0.5, 0.3333, 0.1496], ["Si", 0.6667, 0.6667, 0.1496], ["Si", 0.8333, 0.0, 0.1496], ["Si", 0.6667, 0.1667, 0.1496], ["Si", 0.8333, 0.5, 0.1496], ["Si", 0.0, 0.8333, 0.1496], ["Si", 0.0, 0.3333, 0.1496], ["C", 1.0, 0.5, 0.162], ["C", 0.1667, 0.8333, 0.162], ["C", 0.0, 0.0, 0.162], ["C", 0.1667, 0.3333, 0.162], ["C", 0.3333, 0.6667, 0.162], ["C", 0.3333, 0.1667, 0.162], ["C", 0.5, 0.5, 0.162], ["C", 0.6667, 0.8333, 0.162], ["C", 0.5, 1.0, 0.162], ["C", 0.6667, 0.3333, 0.162], ["C", 0.8333, 0.6667, 0.162], ["C", 0.8333, 0.1667, 0.162], ["Si", 1.0, 0.5, 0.1995], ["Si", 0.1667, 0.8333, 0.1995], ["Si", 0.0, 0.0, 0.1995], ["Si", 0.1667, 0.3333, 0.1995], ["Si", 0.3333, 0.6667, 0.1995], ["Si", 0.3333, 0.1667, 0.1995], ["Si", 0.5, 0.5, 0.1995], ["Si", 0.6667, 0.8333, 0.1995], ["Si", 0.5, 1.0, 0.1995], ["Si", 0.6667, 0.3333, 0.1995], ["Si", 0.8333, 0.6667, 0.1995], ["Si", 0.8333, 0.1667, 0.1995], ["C", 0.1667, 0.6667, 0.212], ["C", 0.3333, 0.0, 0.212], ["C", 0.1667, 0.1667, 0.212], ["C", 0.3333, 0.5, 0.212], ["C", 0.5, 0.8333, 0.212], ["C", 0.5, 0.3333, 0.212], ["C", 0.6667, 0.6667, 0.212], ["C", 0.8333, 0.0, 0.212], ["C", 0.6667, 0.1667, 0.212], ["C", 0.8333, 0.5, 0.212], ["C", 0.0, 0.8333, 0.212], ["C", 0.0, 0.3333, 0.212], ["H", 0.1667, 0.6667, 0.2332], ["H", 0.3333, 0.0, 0.2332], ["H", 0.1667, 0.1667, 0.2332], ["H", 0.3333, 0.5, 0.2332], ["H", 0.5, 0.8333, 0.2332], ["H", 0.5, 0.3333, 0.2332], ["H", 0.6667, 0.6667, 0.2332], ["H", 0.8333, 0.0, 0.2332], ["H", 0.6667, 0.1667, 0.2332], ["H", 0.8333, 0.5, 0.2332], ["H", 0.0, 0.8333, 0.2332], ["H", 0.0, 0.3333, 0.2332], ["O", 0.0239, 0.986, 0.7426], ["O", 0.2957, 0.6052, 0.745], ["Ba", 0.1984, 0.9235, 0.8767], ["O", 0.825, 0.1799, 0.966], ["O", 0.8076, 0.775, 0.8259], ["Ba", 0.7709, 0.7627, 0.6113], ["O", 0.3319, 0.6749, 0.9639], ["O", 0.7987, 0.9526, 0.7103], ["O", 0.9705, 0.8603, 0.9067], ["Ba", 0.8698, 0.5541, 0.6709], ["Ba", 0.4765, 0.1243, 0.7975], ["O", 0.1504, 0.674, 0.8774], ["Ba", 0.9801, 0.1954, 0.6147], ["O", 0.4953, 0.9934, 0.5748], ["O", 0.5883, 0.3844, 0.7819], ["O", 0.5054, 0.4964, 0.5757], ["Al", 0.5807, 0.8486, 0.65], ["O", 0.9915, 0.4855, 0.9678], ["Al", 0.5102, 0.3433, 0.5877], ["O", 0.4674, 0.8433, 0.6229], ["O", 0.6829, 0.3443, 0.967], ["Ba", 0.7553, 0.4593, 0.7395], ["O", 0.1752, 0.8649, 0.9682], ["O", 0.3585, 0.1906, 0.5735], ["Ba", 0.4021, 0.2794, 0.6798], ["O", 0.0057, 0.7827, 0.6365], ["O", 0.2111, 0.4051, 0.8834], ["Ba", 0.3549, 0.4778, 0.6211], ["Al", 0.338, 0.0101, 0.9532], ["O", 0.3525, 0.5396, 0.8151], ["O", 0.825, 0.1874, 0.5758], ["O", 0.9954, 0.664, 0.7789], ["Ba", 0.046, 0.9318, 0.796], ["O", 0.2626, 0.0668, 0.8284], ["Al", 0.8748, 0.1874, 0.8194], ["O", 0.9157, 0.1351, 0.85], ["O", 0.7124, 0.0616, 0.8022], ["O", 0.7623, 0.9811, 0.6418], ["Ba", 0.8623, 0.1168, 0.7573], ["Ba", 0.0139, 0.5899, 0.6008], ["O", 0.1683, 0.3493, 0.5774], ["Ba", 0.9807, 0.9675, 0.6747], ["Ba", 0.3638, 0.3927, 0.772], ["O", 0.9925, 0.9969, 0.5777], ["Ba", 0.2002, 0.2659, 0.8413], ["O", 0.2296, 0.0171, 0.7019], ["O", 0.03, 0.2248, 0.7976], ["O", 0.5523, 0.6711, 0.6533], ["O", 0.3214, 0.1537, 0.9668], ["Ba", 0.8062, 0.876, 0.871], ["O", 0.502, 0.5006, 0.9656], ["Al", 0.8333, 0.34, 0.9526], ["O", 0.8689, 0.7183, 0.7124], ["Ba", 0.2942, 0.4543, 0.9335], ["O", 0.1244, 0.6449, 0.6911], ["Ba", 0.0826, 0.678, 0.9298], ["Ba", 0.1237, 0.5153, 0.7919], ["O", 0.8923, 0.3618, 0.8237], ["O", 0.8421, 0.6522, 0.5752], ["Ba", 0.1404, 0.4333, 0.7098], ["Ba", 0.6873, 0.5602, 0.931], ["Ba", 0.1518, 0.7738, 0.7373], ["O", 0.8933, 0.3722, 0.6353], ["O", 0.1696, 0.831, 0.5755], ["Al", 0.2109, 0.0938, 0.7324], ["O", 0.2672, 0.2773, 0.725], ["O", 0.332, 0.9595, 0.9207], ["O", 0.713, 0.7811, 0.7548], ["O", 0.3339, 0.6748, 0.5757], ["O", 0.4879, 0.0136, 0.9686], ["Ba", 0.1972, 0.0214, 0.6089], ["O", 0.8498, 0.396, 0.9201], ["Ba", 0.2686, 0.8561, 0.667], ["Ba", 0.7935, 0.5354, 0.8137], ["O", 0.7008, 0.8494, 0.9662], ["O", 0.57, 0.7115, 0.8994], ["O", 0.1741, 0.2014, 0.6466], ["O", 0.2954, 0.0655, 0.76], ["Ba", 0.6112, 0.7784, 0.7997], ["O", 0.1366, 0.2891, 0.9674], ["O", 0.6358, 0.8316, 0.5758], ["O", 0.5219, 0.9059, 0.678], ["Ba", 0.6568, 0.1813, 0.6151], ["O", 0.8625, 0.6901, 0.9668], ["O", 0.6603, 0.3385, 0.5743], ["Al", 0.8522, 0.8481, 0.731], ["Ba", 0.5476, 0.8813, 0.9326], ["Ba", 0.9639, 0.3855, 0.8759], ["O", 0.6478, 0.3287, 0.6925], ["Ba", 0.982, 0.9751, 0.9489], ["O", 0.8951, 0.3247, 0.7299], ["Ba", 0.3662, 0.6445, 0.8651], ["Ba", 0.7479, 0.1611, 0.6874], ["O", 0.4975, 0.327, 0.6215], ["Ba", 0.5329, 0.732, 0.7123], ["Al", 0.4798, 0.8353, 0.5889]]}, "structure_after_r2scan": {"lattice_angstrom": [[9.228, 5.328, 0.0], [-9.228, 5.328, 0.0], [0.0, 0.0, 50.488]], "sites_fractional": [["Si", 0.9989, 0.4965, 0.5341], ["Si", 0.1652, 0.8342, 0.5438], ["Si", 0.9977, 0.9979, 0.5457], ["Si", 0.1681, 0.3344, 0.5457], ["Si", 0.3322, 0.6635, 0.5432], ["Si", 0.3336, 0.1682, 0.5417], ["Si", 0.5014, 0.5012, 0.5433], ["Si", 0.663, 0.8335, 0.5436], ["Si", 0.4971, 0.9993, 0.5426], ["Si", 0.6651, 0.3299, 0.5419], ["Si", 0.8365, 0.6664, 0.5436], ["Si", 0.8284, 0.1663, 0.5446], ["C", 0.1664, 0.666, 0.5305], ["C", 0.3316, 0.9996, 0.5303], ["C", 0.1642, 0.1664, 0.5317], ["C", 0.3334, 0.499, 0.5312], ["C", 0.4967, 0.8317, 0.5302], ["C", 0.5013, 0.3355, 0.5297], ["C", 0.6682, 0.6679, 0.5315], ["C", 0.8318, 0.0001, 0.532], ["C", 0.6642, 0.1648, 0.5302], ["C", 0.8317, 0.4976, 0.5297], ["C", 0.9996, 0.8337, 0.5308], ["C", 0.9998, 0.3298, 0.5307], ["Si", 0.1675, 0.6675, 0.4922], ["Si", 0.3327, 0.0001, 0.4931], ["Si", 0.1659, 0.1665, 0.4939], ["Si", 0.3338, 0.4995, 0.4935], ["Si", 0.4998, 0.8329, 0.4931], ["Si", 0.4999, 0.3336, 0.4928], ["Si", 0.6672, 0.6676, 0.4936], ["Si", 0.8328, 0.9996, 0.494], ["Si", 0.6656, 0.1655, 0.493], ["Si", 0.8322, 0.4996, 0.4919], ["Si", 0.9999, 0.8345, 0.4936], ["Si", 0.0001, 0.3314, 0.4925], ["C", 0.1667, 0.5, 0.4806], ["C", 0.3333, 0.8333, 0.4806], ["C", 0.1667, 1.0, 0.4806], ["C", 0.3333, 0.3333, 0.4806], ["C", 0.5, 0.6667, 0.4806], ["C", 0.5, 0.1667, 0.4806], ["C", 0.6667, 0.5, 0.4806], ["C", 0.8333, 0.8333, 0.4806], ["C", 0.6667, 1.0, 0.4806], ["C", 0.8333, 0.3333, 0.4806], ["C", 0.0, 0.6667, 0.4806], ["C", 0.0, 0.1667, 0.4806], ["Si", 0.1667, 0.5, 0.443], ["Si", 0.3333, 0.8333, 0.443], ["Si", 0.1667, 1.0, 0.443], ["Si", 0.3333, 0.3333, 0.443], ["Si", 0.5, 0.6667, 0.443], ["Si", 0.5, 0.1667, 0.443], ["Si", 0.6667, 0.5, 0.443], ["Si", 0.8333, 0.8333, 0.443], ["Si", 0.6667, 1.0, 0.443], ["Si", 0.8333, 0.3333, 0.443], ["Si", 0.0, 0.6667, 0.443], ["Si", 0.0, 0.1667, 0.443], ["C", 0.1667, 0.6667, 0.4306], ["C", 0.3333, 0.0, 0.4306], ["C", 0.1667, 0.1667, 0.4306], ["C", 0.3333, 0.5, 0.4306], ["C", 0.5, 0.8333, 0.4306], ["C", 0.5, 0.3333, 0.4306], ["C", 0.6667, 0.6667, 0.4306], ["C", 0.8333, 0.0, 0.4306], ["C", 0.6667, 0.1667, 0.4306], ["C", 0.8333, 0.5, 0.4306], ["C", 0.0, 0.8333, 0.4306], ["C", 0.0, 0.3333, 0.4306], ["Si", 0.1667, 0.6667, 0.3932], ["Si", 0.3333, 0.0, 0.3932], ["Si", 0.1667, 0.1667, 0.3932], ["Si", 0.3333, 0.5, 0.3932], ["Si", 0.5, 0.8333, 0.3932], ["Si", 0.5, 0.3333, 0.3932], ["Si", 0.6667, 0.6667, 0.3932], ["Si", 0.8333, 0.0, 0.3932], ["Si", 0.6667, 0.1667, 0.3932], ["Si", 0.8333, 0.5, 0.3932], ["Si", 0.0, 0.8333, 0.3932], ["Si", 0.0, 0.3333, 0.3932], ["C", 1.0, 0.5, 0.3808], ["C", 0.1667, 0.8333, 0.3808], ["C", 0.0, 0.0, 0.3808], ["C", 0.1667, 0.3333, 0.3808], ["C", 0.3333, 0.6667, 0.3808], ["C", 0.3333, 0.1667, 0.3808], ["C", 0.5, 0.5, 0.3808], ["C", 0.6667, 0.8333, 0.3808], ["C", 0.5, 1.0, 0.3808], ["C", 0.6667, 0.3333, 0.3808], ["C", 0.8333, 0.6667, 0.3808], ["C", 0.8333, 0.1667, 0.3808], ["Si", 1.0, 0.5, 0.3433], ["Si", 0.1667, 0.8333, 0.3433], ["Si", 0.0, 0.0, 0.3433], ["Si", 0.1667, 0.3333, 0.3433], ["Si", 0.3333, 0.6667, 0.3433], ["Si", 0.3333, 0.1667, 0.3433], ["Si", 0.5, 0.5, 0.3433], ["Si", 0.6667, 0.8333, 0.3433], ["Si", 0.5, 1.0, 0.3433], ["Si", 0.6667, 0.3333, 0.3433], ["Si", 0.8333, 0.6667, 0.3433], ["Si", 0.8333, 0.1667, 0.3433], ["C", 0.1667, 0.6667, 0.3308], ["C", 0.3333, 0.0, 0.3308], ["C", 0.1667, 0.1667, 0.3308], ["C", 0.3333, 0.5, 0.3308], ["C", 0.5, 0.8333, 0.3308], ["C", 0.5, 0.3333, 0.3308], ["C", 0.6667, 0.6667, 0.3308], ["C", 0.8333, 0.0, 0.3308], ["C", 0.6667, 0.1667, 0.3308], ["C", 0.8333, 0.5, 0.3308], ["C", 0.0, 0.8333, 0.3308], ["C", 0.0, 0.3333, 0.3308], ["H", 0.1667, 0.6667, 0.3096], ["H", 0.3333, 0.0, 0.3096], ["H", 0.1667, 0.1667, 0.3096], ["H", 0.3333, 0.5, 0.3096], ["H", 0.5, 0.8333, 0.3096], ["H", 0.5, 0.3333, 0.3096], ["H", 0.6667, 0.6667, 0.3096], ["H", 0.8333, 0.0, 0.3096], ["H", 0.6667, 0.1667, 0.3096], ["H", 0.8333, 0.5, 0.3096], ["H", 0.0, 0.8333, 0.3096], ["H", 0.0, 0.3333, 0.3096], ["Si", 0.9991, 0.4978, 0.0003], ["Si", 0.17, 0.8377, 0.0004], ["Si", 0.0019, 0.0024, 0.0096], ["Si", 0.1596, 0.3266, 0.9989], ["Si", 0.3325, 0.6659, 0.9966], ["Si", 0.335, 0.1665, 0.9993], ["Si", 0.5001, 0.4998, 0.9978], ["Si", 0.6711, 0.832, 0.9981], ["Si", 0.501, 0.0014, 0.0005], ["Si", 0.6676, 0.3344, 0.9994], ["Si", 0.8348, 0.6662, 0.9988], ["Si", 0.8327, 0.1695, 0.9991], ["C", 0.1671, 0.668, 0.0112], ["C", 0.3347, 0.0014, 0.0133], ["C", 0.1705, 0.1677, 0.0133], ["C", 0.3307, 0.4979, 0.0105], ["C", 0.5021, 0.8323, 0.0107], ["C", 0.5001, 0.3334, 0.0114], ["C", 0.6677, 0.6658, 0.0115], ["C", 0.8336, 0.0023, 0.0122], ["C", 0.6672, 0.1673, 0.0125], ["C", 0.8339, 0.5011, 0.0125], ["C", 0.0006, 0.8335, 0.0129], ["C", 0.9988, 0.3318, 0.0128], ["Si", 0.1675, 0.6668, 0.0491], ["Si", 0.3341, 0.0004, 0.05], ["Si", 0.1688, 0.1681, 0.0509], ["Si", 0.3327, 0.5002, 0.0485], ["Si", 0.4998, 0.8319, 0.0488], ["Si", 0.5003, 0.3333, 0.0491], ["Si", 0.6658, 0.6655, 0.049], ["Si", 0.832, 0.0006, 0.0505], ["Si", 0.667, 0.1674, 0.0496], ["Si", 0.8326, 0.4998, 0.0495], ["Si", 0.9998, 0.832, 0.0508], ["Si", 0.9996, 0.3334, 0.0497], ["C", 0.1667, 0.5, 0.0622], ["C", 0.3333, 0.8333, 0.0622], ["C", 0.1667, 1.0, 0.0622], ["C", 0.3333, 0.3333, 0.0622], ["C", 0.5, 0.6667, 0.0622], ["C", 0.5, 0.1667, 0.0622], ["C", 0.6667, 0.5, 0.0622], ["C", 0.8333, 0.8333, 0.0622], ["C", 0.6667, 1.0, 0.0622], ["C", 0.8333, 0.3333, 0.0622], ["C", 0.0, 0.6667, 0.0622], ["C", 0.0, 0.1667, 0.0622], ["Si", 0.1667, 0.5, 0.0997], ["Si", 0.3333, 0.8333, 0.0997], ["Si", 0.1667, 1.0, 0.0997], ["Si", 0.3333, 0.3333, 0.0997], ["Si", 0.5, 0.6667, 0.0997], ["Si", 0.5, 0.1667, 0.0997], ["Si", 0.6667, 0.5, 0.0997], ["Si", 0.8333, 0.8333, 0.0997], ["Si", 0.6667, 1.0, 0.0997], ["Si", 0.8333, 0.3333, 0.0997], ["Si", 0.0, 0.6667, 0.0997], ["Si", 0.0, 0.1667, 0.0997], ["C", 0.1667, 0.6667, 0.1122], ["C", 0.3333, 0.0, 0.1122], ["C", 0.1667, 0.1667, 0.1122], ["C", 0.3333, 0.5, 0.1122], ["C", 0.5, 0.8333, 0.1122], ["C", 0.5, 0.3333, 0.1122], ["C", 0.6667, 0.6667, 0.1122], ["C", 0.8333, 0.0, 0.1122], ["C", 0.6667, 0.1667, 0.1122], ["C", 0.8333, 0.5, 0.1122], ["C", 0.0, 0.8333, 0.1122], ["C", 0.0, 0.3333, 0.1122], ["Si", 0.1667, 0.6667, 0.1496], ["Si", 0.3333, 0.0, 0.1496], ["Si", 0.1667, 0.1667, 0.1496], ["Si", 0.3333, 0.5, 0.1496], ["Si", 0.5, 0.8333, 0.1496], ["Si", 0.5, 0.3333, 0.1496], ["Si", 0.6667, 0.6667, 0.1496], ["Si", 0.8333, 0.0, 0.1496], ["Si", 0.6667, 0.1667, 0.1496], ["Si", 0.8333, 0.5, 0.1496], ["Si", 0.0, 0.8333, 0.1496], ["Si", 0.0, 0.3333, 0.1496], ["C", 1.0, 0.5, 0.162], ["C", 0.1667, 0.8333, 0.162], ["C", 0.0, 0.0, 0.162], ["C", 0.1667, 0.3333, 0.162], ["C", 0.3333, 0.6667, 0.162], ["C", 0.3333, 0.1667, 0.162], ["C", 0.5, 0.5, 0.162], ["C", 0.6667, 0.8333, 0.162], ["C", 0.5, 1.0, 0.162], ["C", 0.6667, 0.3333, 0.162], ["C", 0.8333, 0.6667, 0.162], ["C", 0.8333, 0.1667, 0.162], ["Si", 1.0, 0.5, 0.1995], ["Si", 0.1667, 0.8333, 0.1995], ["Si", 0.0, 0.0, 0.1995], ["Si", 0.1667, 0.3333, 0.1995], ["Si", 0.3333, 0.6667, 0.1995], ["Si", 0.3333, 0.1667, 0.1995], ["Si", 0.5, 0.5, 0.1995], ["Si", 0.6667, 0.8333, 0.1995], ["Si", 0.5, 1.0, 0.1995], ["Si", 0.6667, 0.3333, 0.1995], ["Si", 0.8333, 0.6667, 0.1995], ["Si", 0.8333, 0.1667, 0.1995], ["C", 0.1667, 0.6667, 0.212], ["C", 0.3333, 0.0, 0.212], ["C", 0.1667, 0.1667, 0.212], ["C", 0.3333, 0.5, 0.212], ["C", 0.5, 0.8333, 0.212], ["C", 0.5, 0.3333, 0.212], ["C", 0.6667, 0.6667, 0.212], ["C", 0.8333, 0.0, 0.212], ["C", 0.6667, 0.1667, 0.212], ["C", 0.8333, 0.5, 0.212], ["C", 0.0, 0.8333, 0.212], ["C", 0.0, 0.3333, 0.212], ["H", 0.1667, 0.6667, 0.2332], ["H", 0.3333, 0.0, 0.2332], ["H", 0.1667, 0.1667, 0.2332], ["H", 0.3333, 0.5, 0.2332], ["H", 0.5, 0.8333, 0.2332], ["H", 0.5, 0.3333, 0.2332], ["H", 0.6667, 0.6667, 0.2332], ["H", 0.8333, 0.0, 0.2332], ["H", 0.6667, 0.1667, 0.2332], ["H", 0.8333, 0.5, 0.2332], ["H", 0.0, 0.8333, 0.2332], ["H", 0.0, 0.3333, 0.2332], ["O", 0.0243, 0.9425, 0.7429], ["O", 0.3005, 0.5549, 0.7455], ["Ba", 0.2046, 0.8906, 0.8766], ["O", 0.8244, 0.1743, 0.9666], ["O", 0.8092, 0.7303, 0.8258], ["Ba", 0.769, 0.7471, 0.6111], ["O", 0.3279, 0.6668, 0.9643], ["O", 0.7994, 0.909, 0.71], ["O", 0.9705, 0.8256, 0.9066], ["Ba", 0.8785, 0.5223, 0.6703], ["Ba", 0.4739, 0.0747, 0.796], ["O", 0.1736, 0.6431, 0.8817], ["Ba", 0.9781, 0.1782, 0.6139], ["O", 0.4947, 0.9886, 0.5751], ["O", 0.5855, 0.3355, 0.7812], ["O", 0.5054, 0.4905, 0.5763], ["Al", 0.5822, 0.8324, 0.6496], ["O", 0.9874, 0.4788, 0.9682], ["Al", 0.5083, 0.3352, 0.5877], ["O", 0.4725, 0.8402, 0.623], ["O", 0.6837, 0.3397, 0.9671], ["Ba", 0.7529, 0.4159, 0.7392], ["O", 0.1755, 0.8623, 0.9681], ["O", 0.3543, 0.185, 0.5738], ["Ba", 0.4025, 0.241, 0.6792], ["O", 0.0069, 0.7583, 0.6363], ["O", 0.217, 0.3599, 0.8838], ["Ba", 0.3463, 0.4612, 0.6211], ["Al", 0.3391, 0.0071, 0.9532], ["O", 0.3561, 0.4984, 0.8156], ["O", 0.8257, 0.1836, 0.576], ["O", 0.9942, 0.6173, 0.7793], ["Ba", 0.0463, 0.8808, 0.7954], ["O", 0.263, 0.021, 0.8282], ["Al", 0.875, 0.1498, 0.8204], ["O", 0.9139, 0.0971, 0.8513], ["O", 0.7129, 0.0237, 0.803], ["O", 0.7654, 0.963, 0.6427], ["Ba", 0.8628, 0.0727, 0.7581], ["Ba", 0.013, 0.5758, 0.5988], ["O", 0.1656, 0.3458, 0.5775], ["Ba", 0.9842, 0.9396, 0.6739], ["Ba", 0.3669, 0.3573, 0.7715], ["O", 0.9953, 0.9919, 0.5779], ["Ba", 0.1986, 0.2224, 0.841], ["O", 0.2237, 0.9736, 0.7003], ["O", 0.0277, 0.1845, 0.7984], ["O", 0.5477, 0.6527, 0.6511], ["O", 0.3236, 0.1514, 0.9668], ["Ba", 0.808, 0.8389, 0.8709], ["O", 0.5043, 0.4992, 0.9659], ["Al", 0.8322, 0.3315, 0.9527], ["O", 0.874, 0.6739, 0.7136], ["Ba", 0.2956, 0.4392, 0.9345], ["O", 0.1373, 0.6014, 0.6898], ["Ba", 0.0874, 0.6652, 0.9308], ["Ba", 0.125, 0.4725, 0.792], ["O", 0.8985, 0.3263, 0.8256], ["O", 0.8433, 0.6464, 0.5749], ["Ba", 0.1443, 0.3864, 0.7101], ["Ba", 0.6887, 0.5452, 0.931], ["Ba", 0.1437, 0.7245, 0.736], ["O", 0.8975, 0.3591, 0.6335], ["O", 0.1684, 0.8243, 0.5754], ["Al", 0.2112, 0.0452, 0.7318], ["O", 0.2717, 0.2306, 0.7257], ["O", 0.3345, 0.9575, 0.9208], ["O", 0.7135, 0.7393, 0.7547], ["O", 0.3343, 0.6713, 0.5759], ["O", 0.4874, 0.0069, 0.9684], ["Ba", 0.2, 0.0083, 0.6091], ["O", 0.8522, 0.3836, 0.92], ["Ba", 0.268, 0.8188, 0.6656], ["Ba", 0.7888, 0.4866, 0.8136], ["O", 0.7012, 0.8484, 0.9665], ["O", 0.5761, 0.6875, 0.9007], ["O", 0.1711, 0.1822, 0.648], ["O", 0.2926, 0.0009, 0.7581], ["Ba", 0.6127, 0.7356, 0.7999], ["O", 0.1353, 0.2855, 0.968], ["O", 0.6378, 0.8276, 0.5761], ["O", 0.5238, 0.8811, 0.6787], ["Ba", 0.6562, 0.173, 0.6149], ["O", 0.8609, 0.6855, 0.9671], ["O", 0.6598, 0.3336, 0.5745], ["Al", 0.8526, 0.8047, 0.7308], ["Ba", 0.5371, 0.8599, 0.9331], ["Ba", 0.973, 0.3541, 0.8776], ["O", 0.6534, 0.2984, 0.6916], ["Ba", 0.977, 0.9538, 0.9476], ["O", 0.898, 0.2828, 0.7301], ["Ba", 0.3739, 0.6014, 0.8658], ["Ba", 0.7526, 0.1281, 0.6875], ["O", 0.4943, 0.3114, 0.6214], ["Ba", 0.5305, 0.6986, 0.7118], ["Al", 0.4817, 0.8306, 0.5888]]}, "definitions": "The barrier for holes is the channel's valence edge less the insulator's, and that for electrons is the insulator's conduction edge less the channel's. By our own rule, the glass's valence edge passes over one filled level for every 20 anions, which in oxides usually puts it 0.2 to 0.7 eV under the highest, and with nitrogen can put it further. Its conduction edge passes over up to as many empty levels that are spread over fewer than ten atoms.", "run_times": ["r²SCAN and HSE06 on the channel's crystal (8 atoms): 8 s on 16 vCPUs (Intel Xeon).", "melt, quench and vibrations of the glass with PET-MAD, 6 runs (105 atoms): 2,397 to 2,538 s each on 4 vCPUs (AMD EPYC).", "r²SCAN relaxation of the glass in the DFT code, 6 runs (105 atoms): 205 to 1,038 s each on 16 vCPUs (AMD EPYC, Intel Xeon).", "levels of the glass in the DFT code, once with HSE06 and twice with dielectric-dependent PBE0, 6 runs (105 atoms): 529 to 970 s each on 16 vCPUs (AMD EPYC, Intel Xeon).", "melt and quench of the insulator on the channel with PET-MAD, 10 runs (264 atoms): 744 to 1,580 s each on 16 vCPUs (AMD EPYC, Intel Xeon).", "r²SCAN relaxation of the stack in the DFT code, 10 runs (360 atoms): 208 to 429 s each on 16 vCPUs (AMD EPYC, Intel Xeon)."]}